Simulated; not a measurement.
{"formula": "Ag2HgSnTe3S", "space_group": "Cm", "property": "point defect", "of": {"defect": "Hg vacancy"}, "method": {"name": "r²SCAN+rVV10 supercell at one k-point, searched from several starting structures in PBEsol, corrected for its size, and set against HSE06's band edges", "program": "VASP 6.6.1, with our DFT code for the band edges and the permittivity, and pydefect 0.10.1 for the correction"}, "notes": ["At a charge of 0 or above, the vacancy's holes can bond the anions around it in many ways. So further starting structures brought those anions together, or moved one towards the empty site. The most promising new structures, if any, were also relaxed in r²SCAN+rVV10, and count where it finds them clearly lower. A still lower one isn't ruled out.", "Only the nearest neighbours are listed, so longer bonds may be left out.", "The remaining notes are on the crystal's structure and ground state.", "The ground state's two gaps alone don't show whether spin–orbit coupling has inverted the bands.", "r²SCAN+rVV10 puts Cu's and Ag's filled d levels too high, so such a compound's gap is typically 0.6 to 1.1 eV too narrow, and can close."], "caution": "Some of these results are doubtful; see the notes after them.", "structure": {"cell": {"a": 8.739, "b": 8.94, "c": 7.628, "beta": 124.69}, "sites": [["Ag", "4b", 0, 0.219, 0], ["Hg", "2a", 0.5279, 0, 0.4713], ["Sn", "2a", 0.0243, 0, 0.4622], ["Te", "2a", 0.6351, 0, 0.1879], ["Te", "4b", 0.1214, 0.2446, 0.7298], ["S", "2a", 0.1451, 0, 0.2423]], "relaxed_in": "r²SCAN+rVV10", "starting_structure": "a calculated one from the Open Quantum Materials Database"}, "values": {"host_band_gap_eV": 0.55, "stable_charges": [0, -2], "further_charges_may_be_stable": true, "transition_levels": [{"charges": "0/-2", "above_valence_band_eV": 0.24, "below_conduction_band_eV": 0.31}], "formation_energy_with_fermi_level_at_valence_band_top_eV": {"0": 1.18, "-1": 1.5, "-2": 1.65}, "formation_energy_with_fermi_level_in_mid_gap_eV": 1.1, "growth_for_these_energies": {"favours_the_defect": "most", "chemical_potentials_from_elements_at_0_K_eV": {"Hg": -0.32}, "in_equilibrium_with": ["the phases into which the crystal would decompose, in its place", "elemental Te", "solid HgTe from the Materials Project"]}}, "ground_state": {"method": "r²SCAN+rVV10", "program": "our DFT code", "energy_above_hull_meV_per_atom": 46, "magnetic_order": "none"}, "notes_on_the_results": {"notes": ["Charges from +2 to −2 were calculated, in a supercell of 48 atoms whose images lie 11.8 Å apart. There, at one mean-value k-point, away from Γ, VASP relaxed 22 defect structures with PBEsol, and then, with r²SCAN+rVV10, the best at each charge that the defect held. A relaxation stops, often at its first step in the second functional, once it is predicted to gain under 4 meV more in the first or 8 meV in the second, and that gain is counted. One that runs out of steps may have up to 50 meV left. The size correction (after Kumagai and Oba) uses a static permittivity of 12.9 to 16.4 by axis, from our DFT code's perturbation theory with r²SCAN. That functional gives this crystal a direct gap of only 0.28 eV, so the permittivity is a rough one, from a coarse k-mesh that avoids the points of high symmetry.", "Aligned by the mean electrostatic potential, HSE06's valence-band top lies 0.27 eV below r²SCAN+rVV10's, and its conduction-band bottom 0.07 eV above r²SCAN+rVV10's, whose gap is 0.21 eV with the supercell's settings. These values leave out spin–orbit coupling, which narrows the ground state's gap by 0.10 eV. Unless it is said below, a deep level stays put while those edges move, so its depth changes by that edge's shift.", "The level (0/−2) takes more than one electron at once, but there the charge −1 lies 0.09 eV higher, so near that a negative U isn't shown.", "At a charge of −2, its nearest S (at first 2.75 Å away) moves about 0.05 Å inwards, and its 3 nearest Te (at first 2.81 Å away) move about 0.35 Å inwards. At a charge of 0, one Te atom nearby moves 1.3 Å towards the site, and then has 1 Te at 2.77 Å, 1 Ag at 2.78 Å and 1 Sn at 2.92 Å, while one other Te atom moves 0.8 Å towards the site.", "These energies put the crystal 46 meV per atom above its competing phases of other formulas, so it is taken as level with them, which narrows the chemical potentials' range or fixes them.", "At a charge of −1 the defect can capture a hole from the valence-band top, which frees 0.32 eV. Its luminescence isn't settled, since with the atoms held the charge of 0 didn't stay on the defect, so these numbers are only for information. The relaxation is −0.12 eV within the cell, and −0.09 eV with the correction for its size, which would put the emission's peak at 0.41 eV. This capture is at the level (0/−1), 0.32 eV above the valence-band top and 0.23 eV below the conduction-band bottom. That isn't among the levels above, since the state at a charge of −1 misses being stable by 0.09 eV where it comes nearest. In that state, with one unpaired electron and 54% of the atoms' spin on eight Te, its nearest S (at first 2.75 Å away) moves about 0.05 Å inwards, and its 3 nearest Te (at first 2.81 Å away) move about 0.35 Å inwards."], "on_the_method": {"known_error": "This sort of defect wasn't checked systematically, but donors' levels deeper than 0.1 eV were 0.4 eV from measured ones on average, and anion vacancies' 0.6 eV; formation energies were 0.5 eV off for Schottky and Frenkel pairs, nearly all in halides, and a like calculation of neutral oxygen vacancies was 0.8 eV off."}}, "run_times": {"this_property": ["Our DFT code, r²SCAN single point, 2 runs (8 atoms): 10 s (36 k-points) and 34 s (144 k-points) on 4 vCPUs (Intel Xeon).", "Our DFT code, r²SCAN single point with band energies (8 atoms, 100 k-points, bands at 147 k-points): 38 s on 16 vCPUs (Intel Xeon).", "Our DFT code, r²SCAN single point with band energies, 3 runs (8 atoms, 100 k-points): from 17 s (bands at 15 k-points) to 20 s (bands at 20 k-points) on 4 vCPUs, summing to 56 s.", "Our DFT code, HSE06 single point with band energies, 2 runs (8 atoms, 75 k-points): 3.3 min (bands at 5 k-points) and 3.8 min (bands at 4 k-points) on 16 vCPUs (AMD EPYC).", "Our DFT code, HSE06 single point (8 atoms, 75 k-points): 2.4 min on 16 vCPUs (AMD EPYC).", "Our DFT code, r²SCAN single point with band energies (8 atoms, 75 k-points, bands at 4 k-points): 21 s on 4 vCPUs (AMD EPYC).", "Our DFT code, r²SCAN DFPT permittivity and Born charges with their ground state (8 atoms, 32 k-points): 2.2 min on 16 vCPUs (AMD EPYC).", "Our DFT code, r²SCAN DFPT Γ-point phonons with their ground state (8 atoms, 32 k-points): 12 min on 16 vCPUs (AMD EPYC).", "pydefect, finite-size charge corrections, 16 runs: 2 s each on 4 vCPUs (Intel Xeon), summing to 32 s.", "Its runs, timed or not, include those on the perfect crystal, and any on an element, but not those behind its hull of competing phases."]}}